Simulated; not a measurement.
{"material": "amorphous SiO₂/largely crystalline HfO₂ with an oxide layer of 75% W and 25% Na", "family": "dipole layers between amorphous silica and largely crystalline hafnia", "design": {"dopant": "W", "codopant": "Na", "share": 25}, "added_cations_1e14_per_cm2": {"Na": 1.81, "W": 5.44}, "method": "Learned potentials made this structure. NEP89 quenched the two films, and PET-MAD relaxed them, and then, with every mass set to 25 u, melted the middle of the stack at 5000 K, held it at 3200 K for 4.5 ps, cooled it to 1400 K in 9 ps and then to 100 K, and relaxed it. r²SCAN at 500 eV (PAW, Γ point, dipole correction) then relaxed it for up to 12 steps, towards 0.12 eV/Å. Atoms tagged 0 stayed where the potentials put them, and those tagged 2 moved as one body. The undoped stacks' and crystalline oxides' values were calculated beforehand in the DFT code, with the same PAW files. A threshold shift is the vacuum step of a blank, which is the same stack with a layer of HfO₂, less this stack's.", "check_against_measurements": "This method missed its check: for six elements, differences between mean shifts were 0.32 V off, where 0.25 was allowed and predicting no change gives 0.44. That supports a large change's direction, and not its size. The other quantities are unchecked. No measured shift was compared for Na. No measured shift was compared for W.", "limits": "There is no silicon channel, gate metal or fixed charge, and the layer was put at the interface by hand. The potentials have no explicit long-range electrostatics. PET-MAD's energies favour large dipoles more than r²SCAN's do, so it probably exaggerates differences between layers. The slab's free faces can set its gap. The melt's height is fixed by an assumed volume for each oxide, which the added thickness mostly repeats.", "note": "This is one small glass. Its step scatters from glass to glass by 0.6 to 1.2 V, depending on the layer, so only the mean of many is a prediction. A state's shares are as the DFT code divides it among the atoms, and another division would give other shares.", "zero_of_the_shifts": "The blank only adds HfO₂ to HfO₂, which should shift nothing, yet its vacuum step lies 0.26 ± 0.05 V from that of the stack with no layer, for an unknown cause. So the zero of these shifts is unsure by about that much, and those from the blank were mostly more negative than the measured ones.", "threshold_shift_of_all_cells_V": {"mean": -0.614, "standard_error": 0.08, "cells": 126, "mean_from_the_stack_with_no_layer": -0.355}, "r2SCAN": {"vacuum_step_hafnia_less_silica_eV": -0.601, "slab_gap_eV": 2.499, "highest_filled_state_shares": {"O": 0.96, "Si": 0.0, "Hf": 0.04, "W": 0.0, "Na": 0.0}, "lowest_empty_state_shares": {"O": 0.38, "Si": 0.0, "Hf": 0.05, "W": 0.57, "Na": 0.0}, "threshold_shift_V": -1.074, "largest_force_left_eV_per_angstrom": 0.487, "dopants": {"Na": {"effective_coordination_number": 3.97, "oxygen_bond_angstrom": 2.392, "share_of_its_oxygens_on_Si": 0.5, "share_of_its_oxygens_on_Hf": 0.12}, "W": {"effective_coordination_number": 4.86, "oxygen_bond_angstrom": 1.852, "share_of_its_oxygens_on_Si": 0.21, "share_of_its_oxygens_on_Hf": 0.54}}, "Si_O_Si_bridges": 45, "oxygens_on_one_Si": 6, "O_O_bonds": 0}, "structure_from_the_learned_potentials": {"cell_angstrom": [10.5, 10.5, 30.0], "elements": "O O O Si O O O Si Si Si O O O O Si O O O O O O O O O O Si Si O O O Si Si O Si O O Si O O O Si Si Si O Si O O Si O O O O O O O O Si O Si O O Si Si O Si O Si Si O Si O O O Hf O O Hf O O Hf O O O Hf O O Hf Hf Hf O O Hf Hf O O O Hf Hf O O O O O O O Hf O Hf Hf Hf O O O O O O O Hf O O Hf O O Hf O Hf O O O Hf Hf O Hf O O O O O O O O Hf Hf O O O O W O W W O Na O O W O O O O O O O O O W O Na O W O", "tags": "100111011010110110000010100110101110001000001010011100100010110000110111221221111112122221112211212222122111121212221111221121111111212112222121111111111111111111111111111", "positions_angstrom": [[8.161, 8.264, 12.978], [8.244, 7.063, 5.172], [1.873, 1.411, 6.991], [2.371, 4.496, 10.692], [2.008, 4.49, 12.278], [2.304, 6.041, 10.136], [1.326, 9.439, 7.26], [7.055, 6.82, 10.606], [10.363, 2.915, 9.563], [7.905, 9.722, 8.468], [7.087, 0.119, 11.689], [9.821, 8.393, 6.45], [7.736, 5.968, 11.799], [10.137, 9.66, 20.557], [4.308, 3.884, 6.381], [1.782, 0.25, 11.76], [5.909, 2.25, 10.035], [9.495, 9.501, 8.797], [7.973, 9.884, 5.257], [5.726, 4.216, 5.657], [7.394, 2.097, 5.524], [3.8, 10.243, 7.486], [9.701, 9.913, 11.656], [7.485, 3.846, 7.574], [7.32, 5.938, 9.262], [7.238, 3.66, 5.961], [0.405, 1.994, 6.741], [1.331, 3.569, 9.862], [6.565, 10.134, 9.35], [1.698, 5.361, 7.727], [4.542, 7.494, 12.34], [2.68, 9.256, 8.108], [3.897, 3.95, 10.522], [3.064, 9.957, 11.116], [10.208, 1.807, 10.737], [7.784, 0.582, 7.587], [1.443, 4.853, 6.197], [3.001, 4.612, 5.686], [4.495, 0.226, 11.027], [8.394, 4.509, 5.182], [8.338, 4.94, 8.432], [3.43, 1.327, 7.381], [1.965, 6.646, 8.666], [0.536, 7.417, 8.724], [8.132, 6.64, 13.219], [4.382, 4.26, 7.984], [9.29, 4.147, 9.498], [0.031, 8.687, 7.853], [7.431, 8.528, 7.429], [2.461, 9.622, 9.654], [3.328, 8.534, 11.898], [6.776, 8.776, 16.023], [0.649, 3.451, 6.104], [0.347, 5.81, 5.394], [7.842, 8.282, 10.5], [4.195, 2.248, 6.294], [9.213, 5.822, 5.709], [9.158, 5.789, 7.336], [6.011, 0.623, 10.509], [9.852, 1.128, 5.86], [3.832, 6.149, 12.95], [0.202, 0.721, 11.839], [8.248, 0.815, 6.033], [3.086, 7.684, 8.048], [8.273, 8.459, 6.014], [10.147, 2.132, 8.136], [2.679, 5.204, 13.586], [4.648, 3.159, 9.326], [3.798, 1.894, 8.853], [8.151, 9.354, 11.772], [1.575, 6.129, 14.364], [5.489, 7.122, 11.034], [9.282, 1.116, 22.552], [5.359, 9.953, 23.253], [7.001, 6.255, 14.32], [4.085, 2.81, 24.45], [5.558, 6.273, 22.94], [4.915, 8.204, 18.906], [4.928, 9.712, 21.041], [1.129, 6.446, 19.014], [2.887, 1.19, 15.427], [7.718, 10.217, 18.172], [2.021, 3.033, 17.326], [2.978, 7.836, 24.197], [10.019, 8.051, 18.634], [1.19, 4.486, 22.757], [5.452, 2.74, 22.91], [7.912, 1.073, 24.088], [0.52, 6.482, 22.74], [9.817, 5.877, 20.166], [0.381, 9.367, 14.312], [8.558, 8.491, 17.211], [2.738, 4.489, 24.06], [3.539, 9.79, 24.645], [9.051, 3.93, 22.205], [7.462, 6.892, 21.87], [0.12, 2.684, 23.017], [3.822, 0.924, 20.438], [6.157, 8.221, 23.742], [7.007, 6.061, 24.437], [3.944, 4.393, 22.414], [6.472, 4.459, 22.533], [5.413, 8.118, 13.537], [8.872, 9.594, 24.05], [1.284, 8.431, 23.287], [5.757, 6.208, 18.807], [0.141, 2.553, 20.762], [6.058, 2.816, 18.764], [8.758, 7.804, 20.418], [8.133, 7.695, 23.612], [5.102, 2.752, 20.665], [9.281, 2.743, 24.57], [7.173, 4.71, 19.332], [1.607, 2.819, 24.622], [1.708, 6.244, 24.501], [1.262, 0.827, 23.082], [2.612, 2.647, 20.579], [6.308, 9.575, 19.517], [9.646, 1.895, 15.931], [5.287, 0.839, 18.986], [10.369, 9.923, 22.489], [4.012, 7.863, 22.539], [1.675, 6.935, 21.024], [3.605, 4.512, 20.356], [6.296, 0.13, 24.828], [8.822, 1.347, 17.847], [7.593, 9.341, 20.939], [0.13, 1.035, 18.558], [4.977, 6.225, 20.831], [3.507, 7.936, 20.458], [8.898, 3.994, 20.144], [8.748, 5.231, 16.296], [8.044, 4.387, 23.935], [10.033, 3.397, 18.492], [6.575, 1.012, 22.523], [9.68, 7.936, 22.229], [2.1, 8.288, 18.572], [6.806, 2.826, 24.418], [9.437, 6.119, 23.948], [3.962, 1.014, 22.574], [4.163, 6.101, 24.459], [1.069, 9.819, 19.228], [2.837, 1.209, 24.221], [1.645, 4.453, 19.443], [7.39, 7.651, 18.843], [10.465, 4.069, 15.091], [0.888, 5.937, 17.01], [5.855, 7.393, 15.344], [7.798, 3.478, 14.199], [9.887, 0.226, 14.755], [1.175, 2.595, 19.233], [2.423, 9.773, 20.723], [0.68, 7.801, 12.723], [4.149, 7.448, 15.711], [3.233, 6.246, 19.192], [10.484, 5.906, 15.442], [0.02, 1.355, 13.332], [9.606, 6.174, 13.642], [7.505, 2.777, 17.0], [3.212, 4.072, 14.666], [6.172, 6.29, 16.826], [8.309, 10.47, 14.167], [4.794, 2.592, 16.848], [9.618, 10.102, 16.611], [4.759, 4.376, 18.686], [3.231, 2.759, 16.046], [2.394, 0.989, 18.898], [3.492, 9.084, 16.96], [9.588, 7.479, 15.833], [8.654, 3.523, 15.661], [7.884, 2.193, 19.517]]}, "structure_after_r2SCAN": {"cell_angstrom": [10.5, 10.5, 30.0], "elements": "O O O Si O O O Si Si Si O O O O Si O O O O O O O O O O Si Si O O O Si Si O Si O O Si O O O Si Si Si O Si O O Si O O O O O O O O Si O Si O O Si Si O Si O Si Si O Si O O O Hf O O Hf O O Hf O O O Hf O O Hf Hf Hf O O Hf Hf O O O Hf Hf O O O O O O O Hf O Hf Hf Hf O O O O O O O Hf O O Hf O O Hf O Hf O O O Hf Hf O Hf O O O O O O O O Hf Hf O O O O W O W W O Na O O W O O O O O O O O O W O Na O W O", "tags": "100111011010110110000010100110101110001000001010011100100010110000110111221221111112122221112211212222122111121212221111221121111111212112222121111111111111111111111111111", "positions_angstrom": [[8.192, 8.567, 12.996], [8.244, 7.063, 5.172], [1.873, 1.411, 6.991], [2.382, 4.516, 10.655], [2.004, 4.561, 12.228], [2.339, 6.06, 10.118], [1.326, 9.439, 7.26], [7.104, 6.933, 10.567], [10.384, 2.946, 9.547], [7.905, 9.722, 8.468], [7.204, 0.297, 11.607], [9.821, 8.393, 6.45], [7.769, 6.21, 11.836], [10.4, 10.044, 20.372], [4.308, 3.884, 6.381], [1.857, 0.354, 11.746], [5.941, 2.313, 9.971], [9.495, 9.501, 8.797], [7.973, 9.884, 5.257], [5.726, 4.216, 5.657], [7.394, 2.097, 5.524], [3.8, 10.243, 7.486], [9.797, 10.027, 11.665], [7.485, 3.846, 7.574], [7.383, 5.98, 9.274], [7.238, 3.66, 5.961], [0.405, 1.994, 6.741], [1.36, 3.596, 9.801], [6.546, 10.16, 9.326], [1.698, 5.361, 7.727], [4.613, 7.573, 12.19], [2.68, 9.256, 8.108], [3.9, 3.949, 10.513], [3.116, 10.04, 11.078], [10.251, 1.901, 10.774], [7.784, 0.582, 7.587], [1.443, 4.853, 6.197], [3.001, 4.612, 5.686], [4.551, 0.3, 11.017], [8.394, 4.509, 5.182], [8.338, 4.94, 8.432], [3.43, 1.327, 7.381], [1.965, 6.646, 8.666], [0.536, 7.417, 8.724], [8.212, 6.932, 13.227], [4.382, 4.26, 7.984], [9.298, 4.156, 9.489], [0.031, 8.687, 7.853], [7.431, 8.528, 7.429], [2.473, 9.689, 9.638], [3.361, 8.601, 11.824], [6.978, 8.994, 15.95], [0.649, 3.451, 6.104], [0.347, 5.81, 5.394], [7.896, 8.408, 10.464], [4.195, 2.248, 6.294], [9.213, 5.822, 5.709], [9.158, 5.789, 7.336], [6.05, 0.702, 10.461], [9.852, 1.128, 5.86], [3.928, 6.217, 12.794], [0.281, 0.833, 11.868], [8.248, 0.815, 6.033], [3.086, 7.684, 8.048], [8.273, 8.459, 6.014], [10.147, 2.132, 8.136], [2.71, 5.38, 13.444], [4.642, 3.174, 9.309], [3.798, 1.894, 8.853], [8.23, 9.507, 11.699], [1.704, 6.402, 14.195], [5.51, 7.216, 10.847], [9.416, 1.642, 22.357], [5.493, 10.479, 23.058], [7.155, 6.563, 14.373], [4.219, 3.336, 24.255], [5.692, 6.8, 22.745], [5.121, 8.692, 18.713], [5.167, 10.234, 20.795], [1.327, 6.956, 18.842], [2.335, 1.505, 15.455], [8.08, 10.778, 17.829], [1.958, 3.611, 17.224], [3.112, 8.362, 24.002], [10.214, 8.468, 18.45], [1.324, 5.012, 22.562], [5.586, 3.266, 22.715], [8.046, 1.6, 23.893], [0.655, 7.009, 22.545], [10.012, 6.404, 20.069], [1.231, 9.712, 14.473], [8.885, 9.081, 16.95], [2.872, 5.015, 23.864], [3.673, 10.317, 24.45], [9.163, 4.482, 22.05], [7.573, 7.461, 21.643], [0.254, 3.211, 22.822], [3.995, 1.389, 20.227], [6.291, 8.748, 23.547], [7.141, 6.587, 24.242], [4.078, 4.92, 22.219], [6.606, 4.985, 22.338], [5.562, 8.211, 13.295], [9.006, 10.121, 23.855], [1.418, 8.957, 23.092], [5.862, 6.713, 18.611], [0.272, 3.278, 20.679], [6.18, 3.34, 18.606], [8.917, 8.304, 20.192], [8.267, 8.221, 23.416], [5.224, 3.262, 20.475], [9.415, 3.27, 24.374], [7.306, 5.271, 19.134], [1.741, 3.345, 24.427], [1.842, 6.771, 24.306], [1.396, 1.354, 22.886], [2.736, 3.112, 20.497], [6.5, 10.093, 19.167], [9.795, 2.195, 15.96], [5.484, 1.357, 18.752], [10.503, 10.45, 22.293], [4.146, 8.39, 22.343], [1.9, 7.41, 20.843], [3.762, 5.038, 20.191], [6.43, 0.657, 24.633], [9.015, 2.031, 17.941], [7.813, 9.907, 20.547], [0.185, 1.62, 18.866], [5.118, 6.705, 20.628], [3.679, 8.47, 20.23], [9.022, 4.602, 20.023], [8.936, 5.572, 16.106], [8.178, 4.913, 23.74], [10.118, 3.937, 18.384], [6.709, 1.538, 22.328], [9.793, 8.462, 22.04], [2.304, 8.754, 18.409], [6.94, 3.352, 24.223], [9.571, 6.646, 23.752], [4.096, 1.54, 22.379], [4.297, 6.628, 24.264], [1.182, 10.295, 18.928], [2.971, 1.736, 24.026], [1.829, 4.974, 19.31], [7.614, 8.151, 18.472], [10.644, 4.339, 14.948], [1.101, 6.269, 16.862], [5.894, 7.782, 15.235], [8.027, 3.682, 14.035], [10.681, 0.466, 15.053], [1.347, 3.128, 19.187], [2.642, 10.308, 20.431], [0.916, 8.159, 12.808], [4.264, 8.352, 15.429], [3.444, 6.738, 18.962], [10.633, 6.225, 15.347], [0.136, 1.427, 13.378], [9.733, 6.519, 13.549], [7.629, 3.279, 16.879], [3.223, 4.28, 14.551], [5.812, 6.565, 16.595], [9.1, 10.229, 15.009], [4.642, 2.838, 16.658], [10.772, 10.472, 16.899], [4.876, 4.83, 18.492], [3.057, 3.061, 15.959], [2.532, 1.575, 18.651], [3.056, 9.87, 16.318], [9.898, 7.852, 15.722], [8.863, 3.815, 15.503], [7.962, 2.765, 19.476]]}, "run_times": ["melt and quench of 2 cells with the learned potential PET-MAD, 64 runs (171 atoms): 2,325 to 6,696 s each on 4 vCPUs (AMD EPYC, Intel Xeon).", "r²SCAN relaxation, 127 runs (171 atoms): 141 to 1,203 s each on 16 vCPUs (AMD EPYC, Intel Xeon).", "HSE06 single point, 4 runs (171 atoms): 728 to 1,085 s each on 16 vCPUs (AMD EPYC, Intel Xeon)."]}